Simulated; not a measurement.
{"formula": "Hf4FeRu3", "space_group": "Pmmm", "property": "electric field gradients and quadrupole couplings", "method": {"name": "r²SCAN", "program": "dft", "known_error": "In our tests on 74 crystals, none a known magnet or with a U, 83 quadrupole couplings lay typically 10% from the measured ones, but small ones can be far off, and in four salts with nearly degenerate d orbitals Fe's Mössbauer splittings were mostly 1.6 to 3 times too large."}, "notes": ["Spin–orbit coupling is left out, which can move the gradients at and beside Hf. In our tests it moved some heavy elements' by next to nothing, and Bi's in Bi₂Se₃ by over half.", "The gradients are those of the magnetic state, whose order, uneven filling of the orbitals or slight distortion can give a site a gradient or an asymmetry that the structure's symmetry forbids. An NQR line leaves out the hyperfine field of that order, which would split it.", "The remaining notes are on the crystal's structure and ground state.", "r²SCAN puts the magnetic metals Cr, Fe and Co too low in energy beside many of their compounds, so one that has been made can seem unstable, most of all where that element is among its competing phases.", "r²SCAN can give a metal moments that are too large, or that the real one lacks, and can choose the wrong order."], "caution": "Some of these results are doubtful; see the notes after them.", "values": {"sites": null}, "structure": {"cell": {"a": 3.22, "b": 4.535, "c": 9.066}, "sites": [["Hf", "1a", 0, 0, 0], ["Hf", "1c", 0, 0, 0.5], ["Hf", "2r", 0, 0.5, 0.2447], ["Fe", "1f", 0.5, 0.5, 0], ["Ru", "1h", 0.5, 0.5, 0.5], ["Ru", "2s", 0.5, 0, 0.2489]], "relaxed_in": "r²SCAN", "starting_structure": "a calculated one from the Alexandria database"}, "ground_state": {"method": "r²SCAN", "program": "dft", "energy_above_hull_meV_per_atom": 22, "magnetic_order": "antiferromagnetic"}, "notes_on_the_results": {"notes": ["The gradients are for atoms at rest. Vzz is the tensor's principal value of largest size, in 10²¹ V/m², and η its asymmetry. C_Q is the size of eQVzz/h, for ¹⁷⁷Hf, which has spin 7/2 and Q = +3370 mb (Stone, IAEA, INDC(NDS)-0833, 2021). A site's number counts its element's sites in the structure's order. None is given as a value, since a gradient at Hf didn't settle.", "At Hf1, Vzz = +5.49 along b and η = 0.69, so ¹⁷⁷Hf has C_Q = 447 MHz and its highest NQR line at 91.1 MHz.", "The gradient at Hf2 didn't settle, since its Vzz of about −0.55 changes by 0.17 on a coarser mesh of k-points.", "At Hf3, Vzz = +2.81 along c and η = 0.82, so ¹⁷⁷Hf has C_Q = 229 MHz and its highest NQR line at 45.4 MHz. A coarser mesh of k-points changes it by 8%.", "Vzz at other sites: Fe −0.58, Ru1 −0.90, Ru2 +0.24. Vzz at Fe and Ru2 is unsure, since it changes much with the k-points.", "At another element's site that isn't called unsure, a coarser mesh of k-points may change the gradient by up to a quarter, or by 0.04 × 10²¹ V/m² where it is small."]}, "run_times": {"this_property": ["r²SCAN single point with electric field gradients, 2 runs (16 atoms, spin-polarised): 85 s (320 k-points) and 3.0 min (720 k-points) on 16 vCPUs (AMD EPYC)."]}}